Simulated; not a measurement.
{"formula": "BaGd2ZnO5", "space_group": "Pnma", "property": "relaxed structure and ground state", "method": {"name": "LDA", "program": "dft", "in_general": "The crystal is relaxed with density functional theory in a plane-wave PAW code, using LDA, the local density approximation, with spin. DFT starts from a learned potential's guess (PET-MAD or PET-OMat) where that lies near the starting structure, and from the starting structure too where the guess goes far. A few collinear magnetic orders are tried wherever a moment survives, and the relaxation keeps the starting symmetry unless such an order lowers it. All this is at 0 K, for perfectly ordered crystals, without zero-point energy, spin–orbit coupling, a Hubbard U or long-range dispersion forces.", "caveats": ["Its PAW files were made for PBE, and in tests two programs' LDA formation energies typically differed by 0.01 eV per atom, and by 0.02 in oxides."]}, "structure": {"cell": {"a": 12.251, "b": 5.666, "c": 7.014}, "sites": [["Ba", "4c", 0.0993, 0.25, 0.0767], ["Gd", "4c", 0.2071, 0.25, 0.6201], ["Gd", "4c", 0.4252, 0.25, 0.8998], ["Zn", "4c", 0.3492, 0.25, 0.3092], ["O", "4c", 0.4008, 0.25, 0.5711], ["O", "8d", 0.0645, 0.5047, 0.6698], ["O", "8d", 0.2243, 0.0035, 0.356]], "relaxed_in": "LDA", "starting_structure": "a measured one from the Crystallography Open Database", "before_relaxation": {"space_group": "Pnma", "cell": {"a": 12.497, "b": 5.776, "c": 7.16}, "sites": [["Ba", "4c", 0.0994, 0.25, 0.0758], ["Gd", "4c", 0.2075, 0.25, 0.6194], ["Gd", "4c", 0.4253, 0.25, 0.898], ["Zn", "4c", 0.351, 0.25, 0.3095], ["O", "4c", 0.3993, 0.25, 0.5745], ["O", "8d", 0.0684, 0.5058, 0.6685], ["O", "8d", 0.2219, 0.0032, 0.3558]]}}, "values": {"volume_Å3_per_atom": 13.52, "density_g_per_cm3": 8.15, "formation_energy_eV_per_atom": -3.176, "band_gap_eV": 2.63, "least_direct_gap_eV": 2.71, "magnetic_order": "ferrimagnetic", "net_spin_moment_μB_per_formula_unit": 0.0, "largest_atomic_spin_moment_μB": 6.76}, "measured": ["Measured at an unlisted temperature: a = 12.497 Å, b = 5.776 Å and c = 7.160 Å (Nakamura et al., Journal of the Ceramic Society of Japan 126, 292, 2018; COD 1549362). The relaxed volume is 5.8% smaller. In the measured cell, the relaxed fractional coordinates put every atom within 0.05 Å of its measured place."], "notes_on_the_results": {"notes": ["Relaxed BaGd₂ZnO₅: space group Pnma, 36 atoms in the primitive cell, 13.52 Å³ per atom, 8.15 g/cm³", "Neighbours: Ba has 11 O at 2.64 to 3.23 Å and 1 Zn at 3.17 Å. Gd1 and Gd2 have 7 O at 2.29 to 2.40 Å and 1 Zn at 2.79 to 3.02 Å. Zn has 5 O (1 at 1.94, 2 at 2.00 and 2 at 2.10 Å) and 2 Gd at 2.79 and 3.02 Å [ZnO₅ square pyramid]. O1 has 1 Zn at 1.94 Å, 2 Gd at 2.32 and 2.40 Å and 3 Ba (1 at 2.64 and 2 at 2.83 Å). O2 and O3 have 1 Zn at 2.00 to 2.10 Å, 3 Gd at 2.29 to 2.35 Å and 2 Ba at 2.85 to 3.23 Å. The shortest Gd–Gd distance is 3.31 Å, Ba–Gd 3.46 Å and Ba–Ba 3.89 Å.", "Formation energy: −3.176 eV per atom, from bcc Ba (space group Im-3m), hcp Gd (space group P6_3/mmc, antiferromagnetic in LDA, unlike the real metal), hcp Zn (space group P6_3/mmc) and O₂ molecules.", "Magnetism: ferrimagnetic, with no net moment. Its opposed Gd moments are equal, as in an antiferromagnet, and it counts as ferrimagnetic only because no symmetry relates their sites. Spins are opposed in all of the Gd1–Gd2 pairs at 3.31 Å and in all at 3.46 Å. The pairs that O bridges at over 140° are Gd–O–Gd at 4.63 Å (164°), all parallel. The moments within atomic spheres, whose radii are about 0.4 of each atom's shortest bond and so grow with it, are Gd1 6.76, Gd2 −6.76 μB.", "This is the lowest state found from 52 collinear starts. On the structure relaxed from parallel spins, rougher runs with fewer k-points give the states these energies in meV per Gd, by the share of pairs that are opposed: this order (all of Gd1–Gd2 at 3.31 Å, all at 3.46 Å, all at 3.61 Å, none of Gd1–Gd1 at 4.63 Å and all of Gd1–Gd2 at 5.72 Å), −7.3; all of Gd1–Gd2 at 3.31 Å, none at 3.46 Å, all at 3.61 Å, none of Gd1–Gd1 at 4.63 Å and all of Gd1–Gd2 at 5.72 Å, −7.0; all of Gd1–Gd2 at 3.31 Å, all at 3.46 Å, half at 3.61 Å, half of Gd1–Gd1 at 4.63 Å and all of Gd1–Gd2 at 5.72 Å, −7.0; all of Gd1–Gd2 at 3.31 Å, all at 3.46 Å, none at 3.61 Å, all of Gd1–Gd1 at 4.63 Å and all of Gd1–Gd2 at 5.72 Å, −6.5; parallel, 0. With the full k-points, and relaxed only where that promised a gain, this state lies 7.3 meV per Gd below parallel spins. This order promised next to none, so its structure is the one to which the parallel start relaxed. The list leaves out further states, from −7.0 up.", "Band gap (LDA): 2.63 eV, from the top of the valence bands at Γ in the spin of the negative moments to the bottom of the conduction bands at a point near k = (0, 0, 0.09) in the other. At their nearest, the two edges' k-points lie 0.08 Å⁻¹ apart. The least direct gap within one spin is 2.71 eV, at Γ. Here k is in the reciprocal axes of the conventional cell."]}, "run_times": {"this_calculation": ["The learned potential PET-OMat, first guess at the structure, which DFT may not use (36 atoms): 7 s on 4 vCPUs (AMD EPYC).", "LDA single point, 46 runs (36 atoms, spin-polarised): from 19 s to 53 s (both of those: 18 k-points, light settings) on 4 vCPUs (AMD EPYC), summing to 25 min.", "LDA single point, 11 runs (spin-polarised): from 13 s (72 atoms, 8 k-points, light settings) to 2.1 min (36 atoms, 80 k-points) on 16 vCPUs, summing to 6.0 min.", "LDA relaxation (36 atoms, 24 k-points, spin-polarised, 5 steps): 20 s on 16 vCPUs (AMD EPYC).", "LDA single point with band energies, 3 runs (36 atoms, 80 k-points, spin-polarised): from 23 s (bands at 4 k-points) to 59 s (bands at 60 k-points) on 16 vCPUs, summing to 2.1 min.", "Together these used 3.9 vCPU-hours."]}}